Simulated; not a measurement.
{"formula": "C15H17F2NO2", "space_group": "P2_1", "property": "orbital make-up of the electronic states", "method": {"name": "r²SCAN+rVV10, with Löwdin's projections of the states", "program": "our DFT code", "known_error": "In our tests on 61 crystals, our DFT code and VASP agreed within 0.05 eV on a centre and 1 point on a share nine times in ten, but another choice of orbitals often changes a share by 10 to 60% of itself, and typically moves a centre by 0.1 eV, or by 0.3 for an early metal's d and 0.7 for a metal's p."}, "notes": ["Our DFT code projects the states on free atoms' orbitals, made orthogonal by Löwdin's method, and our own script averages over energy, so counts and shares are approximate.", "A shell's centre is the mean energy of the middle 80% of its filled states, over all its element's atoms, and its marks are the means around their 10% and 90% points. Its count includes its share of the bonds, so a formally empty shell has one too.", "Energies are from the valence-band top, and states are counted down to −12 eV. A shell may have gaps between its marks, so its centre is a mean and needn't be a level. Weight in a distant band can pull a mark far out, and the centre too.", "The shares of the highest filled and the lowest empty state are means over any states that are degenerate with them. Those within 0.3 eV can differ, since a flatter band nearby can outweigh that state.", "The rest of the states lies in shells that aren't named, such as most elements' outer s, or in no orbital, as between the atoms.", "The remaining notes are on the crystal's structure and ground state.", "In a crystal of molecules, the gap in r²SCAN+rVV10 was typically 35 to 45% narrower than by G₀W₀ in our tests."], "caution": "Some of these results are doubtful; see the notes after them.", "values": {"filled_shells": {"C 2p": {"electrons_per_atom": 2.7, "centre_eV": -5.62, "lower_mark_eV": -9.7, "upper_mark_eV": -1.9}, "H 1s": {"electrons_per_atom": 0.7, "centre_eV": -5.86, "lower_mark_eV": -10.1, "upper_mark_eV": -2.8}, "O 2p": {"electrons_per_atom": 4.6, "centre_eV": -4.22, "lower_mark_eV": -8.8, "upper_mark_eV": -1.4}, "N 2p": {"electrons_per_atom": 3.5, "centre_eV": -4.02, "lower_mark_eV": -9.9, "upper_mark_eV": -0.1}, "F 2p": {"electrons_per_atom": 5.2, "centre_eV": -6.9, "lower_mark_eV": -9.9, "upper_mark_eV": -4.1}}, "shares_within_0.3_eV_of_the_valence_band_top_percent": {"N 2p": 48, "C 2p": 27, "H 1s": 13, "O 2p": 5, "F 2p": 1, "the rest": 6}, "shares_within_0.3_eV_of_the_conduction_band_bottom_percent": {"C 2p": 90, "H 1s": 2, "F 2p": 2, "the rest": 5}, "shares_of_the_highest_filled_state_percent": {"N 2p": 46, "C 2p": 26, "H 1s": 15, "O 2p": 7, "F 2p": 1, "the rest": 6}, "shares_of_the_lowest_empty_state_percent": {"C 2p": 89, "H 1s": 3, "F 2p": 2, "the rest": 5}}, "structure": {"cell": {"a": 7.509, "b": 7.497, "c": 11.363, "beta": 93.56}, "sites": [["C", "2a", 0.0175, -0.0132, 0.1323], ["C", "2a", 0.0372, 0.2973, 0.2063], ["C", "2a", 0.0953, 0.4406, 0.7863], ["C", "2a", 0.0997, 0.1627, 0.133], ["C", "2a", 0.1144, 0.4658, 0.2068], ["C", "2a", 0.1286, 0.7639, 0.7271], ["C", "2a", 0.1365, 0.5661, 0.6886], ["C", "2a", 0.239, 0.2001, 0.0606], ["C", "2a", 0.2524, 0.5, 0.1348], ["C", "2a", 0.2761, 0.4403, 0.5182], ["C", "2a", 0.2895, 0.8168, 0.8088], ["C", "2a", 0.3126, 0.3686, 0.0614], ["C", "2a", 0.3834, 0.9568, 0.364], ["C", "2a", 0.4465, 0.4448, 0.701], ["C", "2a", 0.4465, 0.4485, 0.4541], ["H", "2a", 0.0278, 0.5527, 0.6194], ["H", "2a", 0.0538, 0.8929, 0.0651], ["H", "2a", 0.0671, 0.5707, 0.2626], ["H", "2a", 0.1522, 0.3075, 0.7865], ["H", "2a", 0.1692, 0.505, 0.4647], ["H", "2a", 0.2241, 0.8506, 0.5806], ["H", "2a", 0.2358, 0.2996, 0.5299], ["H", "2a", 0.2801, 0.9589, 0.8284], ["H", "2a", 0.2953, 0.7418, 0.8914], ["H", "2a", 0.2901, 0.0988, 0.0037], ["H", "2a", 0.2751, 0.8856, 0.3158], ["H", "2a", 0.3445, 0.097, 0.374], ["H", "2a", 0.4125, 0.794, 0.7649], ["H", "2a", 0.418, 0.3024, 0.7162], ["H", "2a", 0.4336, 0.3698, 0.3733], ["H", "2a", 0.4671, 0.5082, 0.7871], ["H", "2a", 0.4756, 0.5874, 0.4328], ["O", "2a", 0.1199, 0.8744, 0.6257], ["O", "2a", 0.4057, 0.8743, 0.477], ["N", "2a", 0.3024, 0.5321, 0.6309], ["F", "2a", 0.3298, 0.6616, 0.1341], ["F", "2a", 0.4429, 0.4087, 0.9901]], "relaxed_in": "r²SCAN+rVV10", "starting_structure": "a measured one from the Crystallography Open Database"}, "ground_state": {"method": "r²SCAN+rVV10", "program": "our DFT code", "energy_above_hull_meV_per_atom": 253, "magnetic_order": "none"}, "notes_on_the_results": {"notes": ["What a shell has below the lowest energy that is counted, as in the 2s bands of N, O and F, is left out, so its count can be short. That limit may run through a band here, so the marks and centres of H 1s may depend on it.", "The remaining notes are on the crystal's structure and ground state.", "Its volume ends 7% smaller than in the measured structure from which it began. The calculation leaves out thermal and zero-point expansion."]}, "run_times": {"this_property": ["Our DFT code, r²SCAN+rVV10 single point with density of states (74 atoms, 48 k-points, 320-point k-mesh for the density of states): 7.8 min on 16 vCPUs (Intel Xeon)."]}}